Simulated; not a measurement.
{"formula": "AgCuIn2Sn2S8", "space_group": "Imm2", "property": "lattice thermal conductivity", "of": {"temperature_K": 300}, "method": {"name": "the phonons' Boltzmann equation with three-phonon, four-phonon and isotope scattering, and wave-like tunnelling between branches, on forces from r²SCAN", "program": "The DFT code, phono3py 4.13 and FourPhonon 1.3, with our own scripts for the force constants", "known_error": "In our test of r²SCAN near 300 K on 7 crystals with such strongly damped phonons, it was typically a factor of 1.4 from the measured value, and mostly too low."}, "notes": ["Ag and Cu are ordered here on sites with like surroundings, over which a real sample may mix them at random. The conductivity is the ordered model's. Scattering by disorder is left out, so the disordered alloy's may be several times lower, above all where it mixes unlike masses.", "The conductivity is a mean over directions, for the perfect lattice as it is at 0 K, whether or not that survives to this temperature.", "The force constants were fitted to the forces in 100 randomly displaced supercells, with Born charges found by perturbation theory with r²SCAN.", "The strongest bonds set the cubic forces' share, which says little of a loosely held atom.", "The carriers' medians are weighted by the heat that each mode carries, and that of the free path needn't be the product of the other two. These medians follow whichever modes still carry the heat, so more scattering can raise them.", "Branches are counted from the lowest at each wavevector.", "The phonons' mesh has 490 wavevectors, and a listed mode's share of the heat is that of all its equivalent wavevectors together. The modes nearest Γ also stand for the longer waves that the mesh misses, so their shares, and those of the lowest frequencies, depend on the mesh.", "Tunnelling between branches is in the conductivity, and is left out of the shares of the heat and of the medians.", "Wavevectors q are in the reciprocal axes of the conventional cell.", "The values leave out spin–orbit coupling.", "The remaining notes are on the crystal's structure and ground state.", "r²SCAN puts Cu's and Ag's filled d levels too high, so such a compound's gap is typically 0.6 to 1.1 eV too narrow, and can close."], "caution": "Some of these results are doubtful; see the notes after them.", "values": {"conductivity_W_per_m_K": 1.4, "conductivity_by_axis_W_per_m_K": {"a": 1.6, "b": 1.1, "c": 1.4}, "isotopically_pure_conductivity_W_per_m_K": 1.4, "conductivity_in_100_nm_grains_W_per_m_K": 1.0, "conductivity_by_axis_within_one_100_nm_grain_W_per_m_K": {"a": 1.1, "b": 0.86, "c": 1.0}, "frequency_below_which_heat_is_carried_in_100_nm_grains_cm-1": {"50%": 42, "90%": 193}, "percent_of_heat_by_the_lowest_three_branches_in_100_nm_grains": 64, "lattice_thermal_diffusivity_mm2_per_s": 0.79, "isochoric_heat_capacity_MJ_per_m3_K": 1.75, "heat_carriers": {"median_free_path_nm": 34, "median_speed_km_per_s": 2.2, "median_lifetime_ps": 11, "percent_of_heat_capacity_that_carries_half_the_heat": 0.32}, "frequency_below_which_heat_is_carried_cm-1": {"50%": 32, "90%": 136}, "percent_of_heat_by_frequency_cm-1": {"0 to 25": 34, "25 to 50": 40, "50 to 75": 5, "75 to 100": 5, "100 to 125": 5, "125 to 150": 2, "150 to 175": 1, "175 to 200": 2, "200 to 225": 2, "over 225": 4}, "percent_of_heat_by_branch": {"1": 22, "2": 35, "3": 19, "4": 1, "5": 1, "6": 1, "7 to 42": 22}, "modes_that_carry_the_most_heat": [{"branch": 2, "at": "q = (1/7, 0, 0)", "equivalent_wavevectors": 2, "frequency_cm-1": 19, "speed_km_per_s": 2.9, "lifetime_ps": 96, "percent_of_heat": 7.2}, {"branch": 2, "at": "q = (0, 0, 1/5)", "equivalent_wavevectors": 2, "frequency_cm-1": 18, "speed_km_per_s": 2.8, "lifetime_ps": 96, "percent_of_heat": 6.4}, {"branch": 3, "at": "q = (1/7, 0, 0)", "equivalent_wavevectors": 2, "frequency_cm-1": 31, "speed_km_per_s": 4.7, "lifetime_ps": 28, "percent_of_heat": 5.6}, {"branch": 2, "at": "q = (0, 1/7, 1/5)", "equivalent_wavevectors": 4, "frequency_cm-1": 21, "speed_km_per_s": 2.3, "lifetime_ps": 51, "percent_of_heat": 4.3}, {"branch": 3, "at": "q = (1/7, 0, 1/5)", "equivalent_wavevectors": 4, "frequency_cm-1": 45, "speed_km_per_s": 4.7, "lifetime_ps": 11, "percent_of_heat": 3.7}, {"branch": 3, "at": "q = (0, 0, 1/5)", "equivalent_wavevectors": 2, "frequency_cm-1": 28, "speed_km_per_s": 4.3, "lifetime_ps": 21, "percent_of_heat": 3.4}, {"branch": 1, "at": "q = (1/7, 1/7, 1/5)", "equivalent_wavevectors": 8, "frequency_cm-1": 21, "speed_km_per_s": 2.2, "lifetime_ps": 22, "percent_of_heat": 2.9}, {"branch": 1, "at": "q = (0, 1/7, 0)", "equivalent_wavevectors": 2, "frequency_cm-1": 12, "speed_km_per_s": 1.8, "lifetime_ps": 93, "percent_of_heat": 2.9}], "heat_capacity_weighted_anharmonic_linewidth_percent_of_frequency": 5.1, "cubic_forces_at_classical_thermal_displacements_percent_of_harmonic": 19, "four_phonon_percent_of_heat_carrying_phonons_scattering": 13, "tunnelling_percent_of_conductivity": 17}, "structure": {"cell": {"a": 7.56, "b": 7.547, "c": 10.67}, "sites": [["Ag", "2a", 0, 0, 0], ["Cu", "2b", 0, 0.5, 0.2332], ["In", "4d", 0, 0.2488, 0.6172], ["Sn", "4c", 0.25, 0, 0.3679], ["S", "4c", 0.2437, 0, 0.6101], ["S", "4c", 0.267, 0, 0.1305], ["S", "4d", 0, 0.2427, 0.3669], ["S", "4d", 0, 0.2672, 0.8636]], "relaxed_in": "r²SCAN", "starting_structure": "a calculated one from the Materials Project"}, "ground_state": {"method": "r²SCAN", "program": "dft", "energy_above_hull_meV_per_atom": 9, "magnetic_order": "none"}, "notes_on_the_results": {"notes": ["The conductivity would be 15% higher without four-phonon scattering, and unchanged in the relaxation-time approximation.", "Our own correction for the longest sound waves, which phono3py's mesh samples poorly, gives 16% of the conductivity.", "The grains' walls are taken to scatter every phonon. The conductivity in grains includes 0.24 W/(m K) of tunnelling, which was calculated again with the walls' scattering added to the modes' widths. The values by axis within one grain include tunnelling.", "Tunnelling isn't calculated again for the mean values without four-phonon scattering and with one isotope of each element, but is held at 0.24 W/(m K).", "By the fitted force constants, the lowest optical mode at Γ is 55 cm⁻¹, with 66% of its kinetic energy on In, 19% on Sn and 13% on S; and the lowest mode of the waves that double the cell, at q = (1/2, 0, 1/2), is 37 cm⁻¹, moving the atoms mostly along b, with 38% of its kinetic energy on In, 30% on Ag, 18% on S and 12% on Sn. Under 40 cm⁻¹ the fit can be off by tens of cm⁻¹, and can hide a weak instability. A mode can be low because its atoms are heavy, so these shares needn't show which atom is held most loosely.", "At 300 K its phonons are strongly damped. Heat then also shifts their frequencies, which is left out, and can change the value by a third or more.", "A separate calculation of its harmonic spectrum, by frozen waves, found no imaginary mode at its own wavevectors."]}, "run_times": {"this_property": ["Drawing of randomly displaced supercells: 2 s on 4 vCPUs (Intel Xeon).", "r²SCAN single point, 104 runs: from 9 s (42 atoms, 9 k-points) to 30 s (70 atoms, 12 k-points) on 16 vCPUs (AMD EPYC), summing to 30 min.", "r²SCAN DFPT permittivity and Born charges with their ground state (14 atoms, 72 k-points, 6×6×6 k-mesh for the density and further k-points of its own for the field's response): 2.3 min on 16 vCPUs (AMD EPYC).", "phono3py and FourPhonon, phonon Boltzmann transport with three-phonon scattering and randomly sampled four-phonon processes, after a fit of force constants to given forces (14 atoms, 490 three-phonon q-points): 3.7 min on 16 vCPUs (AMD EPYC).", "Together these used 9.7 vCPU-hours."]}}